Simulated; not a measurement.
{"formula": "Hf2Pd3Cu3", "space_group": "R32", "property": "orbital make-up of the electronic states", "method": {"name": "r²SCAN, with Löwdin's projections of the states", "program": "our DFT code", "known_error": "In our tests on 61 crystals, our DFT code and VASP agreed within 0.05 eV on a centre and 1 point on a share nine times in ten, but another choice of orbitals often changes a share by 10 to 60% of itself, and typically moves a centre by 0.1 eV, or by 0.3 for an early metal's d and 0.7 for a metal's p."}, "notes": ["Our DFT code projects the states on free atoms' orbitals, made orthogonal by Löwdin's method, and our own script averages over energy, so counts and shares are approximate.", "A shell's centre is the mean energy of the middle 80% of its filled states, over all its element's atoms, and its marks are the means around their 10% and 90% points. Its count includes its share of the bonds, so a formally empty shell has one too.", "Energies are from the Fermi level, and states are counted down to −12 eV, or −17 for Hf 5d. A shell may have gaps between its marks, so its centre is a mean and needn't be a level. Weight in a distant band can pull a mark far out, and the centre too.", "Densities of states are of both spins, and are converged to about 5%, except beside narrow peaks and in dips. Those at the Fermi level are averaged over about 0.1 eV, so beside a steep edge they take in its tail.", "The rest of the states lies in shells that aren't named, such as most elements' outer s, or in no orbital, as between the atoms. Most metals' empty p shells aren't projected on, so their neighbours' counts and shares take in part of that weight.", "These states are calculated without spin–orbit coupling, which would split Hf 5d."], "structure": {"cell": {"a": 7.183, "c": 8.1}, "sites": [["Hf", "6c", 0, 0, 0.2667], ["Pd", "9d", 0.7458, 0, 0], ["Cu", "9e", 0.2841, 0, 0.5]], "relaxed_in": "r²SCAN", "starting_structure": "a calculated one from the Alexandria database"}, "values": {"filled_shells": {"Hf 5d": {"electrons_per_atom": 3.1, "centre_eV": -2.56, "lower_mark_eV": -5.1, "upper_mark_eV": -0.3}, "Pd 4d": {"electrons_per_atom": 9.3, "centre_eV": -3.29, "lower_mark_eV": -4.9, "upper_mark_eV": -1.7}, "Cu 3d": {"electrons_per_atom": 9.7, "centre_eV": -3.01, "lower_mark_eV": -4.3, "upper_mark_eV": -1.9}}, "states_at_the_fermi_level_per_eV_per_atom": 0.45, "mean_states_per_eV_per_atom_in_ranges_from_the_fermi_level": {"−1.5 to 0 eV": 0.55, "−0.3 to 0 eV": 0.63, "0 to 0.3 eV": 0.26, "0 to 1.5 eV": 0.16}, "shares_at_the_fermi_level_percent": {"Hf 5d": 48, "Pd 4d": 16, "Cu 3d": 8, "the rest": 28}, "states_at_the_fermi_level_per_eV_per_atom_of_its_element": {"Hf 5d": 0.87, "Pd 4d": 0.2, "Cu 3d": 0.093}}, "ground_state": {"method": "r²SCAN", "program": "our DFT code", "energy_above_hull_meV_per_atom": 50, "magnetic_order": "none"}, "notes_on_the_results": {"notes": ["Within 1.5 eV of the Fermi level the density of states, per eV and atom and averaged over about 0.1 eV, is highest (0.88) at the lower end of that range. Within 1.5 eV of the Fermi level it is lowest (0.048) at +1.00 eV."]}, "run_times": {"this_property": ["Our DFT code, r²SCAN single point with density of states (8 atoms, 7×7×7 k-mesh, 13×13×13 k-mesh for the density of states): 38 s on 16 vCPUs (AMD EPYC)."]}}